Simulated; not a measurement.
{"formula": "Bi4V2O11", "space_group": "Cm", "property": "point defect", "of": {"defect": "Bi on V's site", "site_is_one_of": [["V", "2a", 0.0725, 0, 0.5125], ["V", "2a", 0.502, 0, 0.9422]]}, "method": {"name": "r²SCAN supercell at one k-point, searched from several starting structures in PBEsol, corrected for its size, and set against HSE06's band edges", "program": "VASP 6.6.1, with our DFT code for the band edges and the permittivity, and pydefect 0.10.1 for the correction", "known_error": "This sort of defect wasn't checked systematically, but donors' levels deeper than 0.1 eV were 0.4 eV from measured ones on average, and anion vacancies' 0.6 eV; formation energies were 0.5 eV off for Schottky and Frenkel pairs, nearly all in halides, and a like calculation of neutral oxygen vacancies was 0.8 eV off."}, "notes": ["Charges from +2 to −2 were calculated, in a supercell of 68 atoms whose images lie 9.9 Å apart. There, at one mean-value k-point, away from Γ, VASP relaxed 16 defect structures with PBEsol, and then, with r²SCAN, the best at each charge that the defect held. A relaxation stops, often at its first step in the second functional, once it is predicted to gain under 4 meV more in the first or 8 meV in the second, and that gain is counted. One that runs out of steps may have up to 50 meV left. The size correction (after Kumagai and Oba) uses a static permittivity of 29 to 44 by axis.", "The band edges are HSE06's, by our DFT code, 3.7 eV apart. Aligned by the mean electrostatic potential, HSE06's valence-band top lies 0.49 eV below r²SCAN's, and its conduction-band bottom 0.40 eV above r²SCAN's, whose gap is 2.80 eV with the supercell's settings. These values leave out spin–orbit coupling, which narrows the ground state's gap by 0.18 eV. Unless it is said below, a deep level stays put while those edges move, so its depth changes by that edge's shift.", "An electron that might trap itself beside it wasn't sought. Only the nearest neighbours are listed, so longer bonds may be left out.", "The remaining notes are on the crystal's structure and ground state.", "With spin–orbit coupling a gap in r²SCAN is usually too narrow, so it needn't be nearer the real one than the gap without."], "caution": "Some of these results are doubtful; see the notes after them.", "structure": {"cell": {"a": 5.68, "b": 15.153, "c": 5.63, "beta": 92.21}, "sites": [["Bi", "4b", 0, 0.1612, 0], ["Bi", "4b", 0.0706, 0.3238, 0.4774], ["V", "2a", 0.0725, 0, 0.5125], ["V", "2a", 0.502, 0, 0.9422], ["O", "2a", 0.2795, 0, 0.119], ["O", "2a", 0.3731, 0, 0.6435], ["O", "2a", 0.9185, 0, 0.7546], ["O", "4b", 0.132, 0.3988, -0.0022], ["O", "4b", 0.3007, 0.2471, 0.2246], ["O", "4b", 0.3202, 0.2501, 0.7071], ["O", "4b", 0.4914, 0.4023, 0.3817]], "relaxed_in": "r²SCAN", "starting_structure": "a calculated one from the Alexandria database"}, "values": {"stable_charges": null, "transition_levels": null, "formation_energy_with_fermi_level_at_valence_band_top_eV": null, "formation_energy_with_fermi_level_in_mid_gap_eV": null}, "ground_state": {"method": "r²SCAN", "program": "our DFT code", "energy_above_hull_meV_per_atom": 17, "magnetic_order": "none"}, "notes_on_the_results": {"notes": ["The defect's levels aren't settled, since at a charge of +2 and −2 the whole cell rearranged. Started from the same rearrangement, the perfect supercell falls by 0.32 eV in PBEsol, so at the search's rough settings the crystal itself isn't stable.", "The study goes on without counting those runs of the defect, so none of the numbers below is settled. That leaves no calculated state at a charge of +2 and −2, though one there may be stable. It may lie far lower, so any formation energy below may be far too high, and any charge beyond those that were calculated is a guess. As the Fermi level rises through the gap, the defect's charge goes from 0 to −1. (0/−1) lies 1.83 eV above the valence-band top and 1.87 eV below the conduction-band bottom.", "At a charge of 0, it has 5 O at 2.00 to 2.28 Å, where V had 4 O at 1.65 to 1.83 Å. At a charge of −1, with one unpaired electron and 68% of the atoms' spin on two O and one Bi, it has 5 O at 2.09 to 2.43 Å, where V had 5 O at 1.65 to 2.55 Å.", "Formation energy, not settled: 2.18 eV with the Fermi level in mid-gap (2.20 eV at the valence-band top and 0.33 eV at the conduction-band bottom), under the conditions of growth that favour the defect most, with chemical potentials, counted from the elements at 0 K, of −1.60 eV for Bi and −6.70 eV for V, in equilibrium with O₂ gas at 1000 K and 1 bar, solid BiVO₄ from the Materials Project and solid Bi₂₄V₂O₄₁ from the Materials Project. Under the conditions that favour it least, it costs 0.60 eV more. A known phase that wasn't calculated might rule that growth out. These energies put the crystal 7 meV per atom above its competing phases of other formulas, which is within the functional's error, so it is taken as level with them, which narrows the chemical potentials' range or fixes them.", "At a charge of 0 the defect can capture an electron from the conduction-band bottom, which frees 1.87 eV. Its luminescence isn't settled, since its levels aren't, so these numbers are only for information. The atoms then move, by 2.4 amu^½ Å in mass-weighted distance, and give 0.87 eV to phonons, so the emission peaks at 1.00 eV. Of that relaxation, 0.28 eV is the correction for the cell's size, mostly for the ions' polarisation beyond it. The motion and its forces are only those within the cell. By the forces that set off that motion, the phonons' mean energy is 65 meV, and so the Huang–Rhys factor is 13. That makes the band 0.56 eV wide at half its height in the cold, and 0.61 eV at 300 K. The two states' parabolas cross 0.29 eV up, which is the classical barrier to capture without light. Any error in HSE06's gap passes into these energies.", "At a charge of +2 and −2 at least one starting structure didn't settle, or rearranged the whole cell, and is left out. It didn't settle on every site, so a lower one may have been missed. Not every starting structure settled in the search for a distortion that traps a hole at a charge of 0, so a lower state at a charge of +1 may have been missed.", "These further numbers aren't settled. States at a charge of +2 and −2 aren't counted, since the whole cell rearranged. If they are counted, then by r²SCAN's own states, at +2, 0, −1 and −2, (+2/−2) lies 1.00 eV above the valence-band top. A rearranged cell's energy may include the 0.32 eV that the perfect supercell gains too. The formation energy in mid-gap is then 0.37 eV, under the conditions of growth that favour the defect most. At a charge of +1 the search for a trapped hole found one that is bound by 0.47 eV, but without the hole that structure relaxes in PBEsol to 0.78 eV below the counted one at 0. The distortion that traps the hole costs 0.59 eV, so that its light would peak at 2.64 eV.", "The remaining notes are on the crystal's structure and ground state.", "The crystal's relaxation moved far from the starting structure.", "Such an estimate is often off by about 10 meV per atom. The estimate rests on a structure that a learned potential relaxed, and DFT didn't.", "Another structure of this formula, one from the Materials Project in space group P2_1/c, lies 11 meV per atom below the crystal.", "Without spin–orbit coupling, a wide gap in r²SCAN of an oxide of Bi is typically within about 10% of the measured edge of absorption."]}, "run_times": {"this_property": ["Our DFT code, r²SCAN single point (17 atoms, 36 k-points): 12 s on 4 vCPUs (AMD EPYC).", "Our DFT code, HSE06 single point with band energies (17 atoms, 36 k-points, bands at 4 k-points): 94 s on 16 vCPUs (AMD EPYC).", "Our DFT code, r²SCAN single point with band energies (17 atoms, 90 k-points, bands at 4 k-points): 34 s on 4 vCPUs (AMD EPYC).", "Our DFT code, r²SCAN DFPT Γ-point phonons, permittivity and Born charges with their ground state (17 atoms, 75 k-points, further k-points of its own for the field's response): 86 s on 16 vCPUs (AMD EPYC).", "pydefect, finite-size charge corrections, 23 runs: 2 to 6 s each on 4 vCPUs (AMD EPYC), summing to 60 s.", "Its runs, timed or not, include those on the perfect crystal, and any on an element, but not those behind its hull of competing phases."]}}